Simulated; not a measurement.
{"formula": "CuGaW2O8", "space_group": "C2/c", "property": "Bader charges", "method": {"name": "r²SCAN, with Bader's analysis of the density", "program": "our DFT code", "known_error": "In our tests on over 100 crystals, our DFT code's and VASP's mean charges of an element differed by 0.01 e in the median, and by about 0.3 e at most, in perchlorates, where our DFT code's match a calculation with all the electrons."}, "notes": ["Sites are numbered by element in the order of the structure's list, and are given only where an element's atoms differ by 0.05 e or more.", "A Bader charge is not an oxidation state: in a salt it's usually smaller, and in an alloy it also counts how the atoms share the space.", "Our own script averages the atoms' charges, and gives any maximum of the density on a bond between two like atoms of a non-metal or metalloid to those atoms.", "The values leave out spin–orbit coupling.", "The remaining notes are on the crystal's structure and ground state.", "r²SCAN binds monovalent Cu in oxides too weakly against divalent Cu and the metal, by about 0.1 eV for each Cu atom in our test against measurement. So it makes Cu₂O unstable against CuO and Cu, though the real one is stable.", "r²SCAN puts Cu's and Ag's filled d levels too high, so such a compound's gap is typically 0.8 to 1.5 eV too narrow, and can close."], "values": {"mean_charges_e": {"Cu": 1.02, "Ga": 2.08, "W": 3.06, "O": -1.15}, "charges_of_unlike_sites_e": {"O1": -1.12, "O2": -1.11, "O3": -1.23, "O4": -1.15}, "mean_basin_volumes_Å3": {"Cu": 9.9, "Ga": 7.0, "W": 9.0, "O": 11.7}}, "structure": {"cell": {"a": 9.211, "b": 11.369, "c": 4.914, "beta": 90.63}, "sites": [["Cu", "4e", 0, 0.161, 0.25], ["Ga", "4e", 0, 0.6669, 0.25], ["W", "8f", 0.2509, 0.4099, 0.2547], ["O", "8f", 0.1178, 0.3183, 0.0825], ["O", "8f", 0.1215, 0.1951, 0.6087], ["O", "8f", 0.1352, 0.4399, 0.5773], ["O", "8f", 0.144, 0.0488, 0.0573]], "relaxed_in": "r²SCAN", "starting_structure": "a calculated one from the Materials Project"}, "ground_state": {"method": "r²SCAN", "program": "our DFT code", "energy_above_hull_meV_per_atom": 20, "magnetic_order": "none"}, "run_times": {"this_property": ["Our DFT code, r²SCAN single point with Bader charges (24 atoms, 168 k-points): 17 s on 16 vCPUs (AMD EPYC)."]}}